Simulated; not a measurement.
{"formula": "NpMo2O6", "space_group": "P4_2/mnm", "property": "Mössbauer parameters", "of": {"nucleus": "237Np"}, "method": {"name": "r²SCAN", "program": "dft", "known_error": "In our tests its isomer shifts missed 6 measured ones by 6 mm/s on average, of a range of 92."}, "notes": ["The parameters are for atoms at rest. They are calculated with harder PAW data than usual. Velocities are for the γ ray of 59.54 keV. They are calculated without the U, on the structure and in the magnetic order that r²SCAN+U gave. The coupling is eQVzz, for the ground level's tabulated quadrupole moment Q of +3886 mb (Stone, IAEA, INDC(NDS)-0833, 2021).", "The isomer shift is against NpAl₂, from the density at the nucleus by a straight line that is fitted to the measured shifts of 6 sites. So few sites, of which only one is in a metal, make the known error itself unsure. The one of Np(VI) was missed by 16 mm/s when it was left out of the fit. We haven't compared this nucleus's calculated couplings with measured ones.", "Spin–orbit coupling is left out, which can move the gradients at and beside Np. In our tests it moved some heavy elements' by next to nothing, and Bi's in Bi₂Se₃ by over half.", "The gradients are those of the magnetic state, whose order, uneven filling of the orbitals or slight distortion can give a site a gradient or an asymmetry that the structure's symmetry forbids.", "The remaining notes are on the crystal's structure and ground state.", "The ground state's moments on neptunium are the spins alone, without the orbital moments that spin–orbit coupling brings. The real moments on neptunium, and their order, may be quite different, or they may vanish.", "r²SCAN+U can choose the wrong magnetic order, or give one to a crystal that really has none."], "caution": "The crystal's structure or ground state is in some doubt; see the notes after the results.", "structure": {"cell": {"a": 4.846, "c": 9.778}, "sites": [["Np", "2a", 0, 0, 0], ["Mo", "4e", 0, 0, 0.3325], ["O", "4f", 0.3165, 0.3165, 0], ["O", "8j", 0.2991, 0.2991, 0.327]], "relaxed_in": "r²SCAN+U (U = 1 eV on Np and 2.7 eV on Mo)", "starting_structure": "a calculated one from the Alexandria database"}, "values": {"sites": {"Np": {"isomer_shift_mm_per_s": -21, "quadrupole_coupling_mm_per_s": null}}}, "ground_state": {"method": "r²SCAN+U", "program": "dft", "energy_above_hull_meV_per_atom": 106, "magnetic_order": "ferromagnetic"}, "notes_on_the_results": {"notes": ["At Np the calculation gives a quadrupole coupling eQVzz of +91.84 mm/s, from Vzz = +46.9 at right angles to c and η = 0.33, with Vzz in 10²¹ V/m².", "No quadrupole coupling is given as a value, since the f shell may be partly filled, and this calculation can't be relied on for which of its orbitals are filled.", "No hyperfine field is given, since at Np it usually comes mostly from the 5f electrons' orbital moment, which needs spin–orbit coupling.", "The remaining notes are on the crystal's structure and ground state.", "The electrons with a U may settle in several states, and this is the lowest that a search found in this cell.", "A U works against bonds between atoms of Mo or W, and favours moments in their place. In this crystal, atoms of Mo or W have moments, and their polyhedra share edges or faces. Not all such neighbours really bond. But if these do, their moments, their couplings and the gap may be false, and a form with shorter bonds may be more stable. An oxide may also seem much more stable than it is: of 36 with such moments, the U lowered the energy above the hull in 28, and by over 100 meV per atom in 11.", "The crystal comes out as a metal with its U, which suits insulators: a U favours moments, and an order of charges or orbitals that would open a gap can be missed."]}, "run_times": {"this_property": ["r²SCAN single point (18 atoms, 75 k-points, spin-polarised): 39 s on 4 vCPUs (Intel Xeon).", "r²SCAN single point (18 atoms, 384 k-points, spin-polarised): 55 s on 16 vCPUs (Intel Xeon).", "r²SCAN single point with electric field gradients, 2 runs (18 atoms, spin-polarised, 800 eV cutoff): 49 s (384 k-points) and 2.0 min (800 k-points) on 16 vCPUs.", "Together these used 63 vCPU-minutes."]}}